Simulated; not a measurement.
{"formula": "KTlPdBr4", "space_group": "Pmmm", "property": "relaxed structure and formation energy", "method": {"name": "r²SCAN+rVV10", "program": "our DFT code"}, "notes": ["A learned potential took the relaxation's first steps, and DFT finished it. No distortion of lower symmetry was looked for, except any that an order of spins or orbitals brings, so the crystal may be unstable against one.", "The values with spin–orbit coupling rest on a further run, with no atom moved. All the others leave it out. In our tests on six compounds, our DFT code and VASP differed by 0.01 eV per atom on average in the coupling's effect on the formation energy.", "The hull is built from a list of measured and predicted phases of these elements, in the same method. Most of those were relaxed by a learned potential and then loosely by DFT, which in a few left the potential's cell as it was.", "In our tests the cohesive energies of 22 transition metals missed by 0.4 eV per atom on average, and a compound carries its elements' errors in proportion.", "Without spin–orbit coupling, which lowers free atoms of Tl, Pb, Bi and Po, the cohesive energy is too high.", "The formation energy is relative to bcc K, hcp Tl, fcc Pd (ferromagnetic in r²SCAN+rVV10, unlike the real metal; the moments lower that metal by about 10 meV per Pd atom) and solid Br₂.", "Our list of phases has no other structure of this formula, so none was compared.", "In our tests on compounds of Rh, Ir, Pd, Pt or Au with oxygen or a halogen, the gap in r²SCAN+rVV10 was typically 30 to 50% narrower than HSE06's, which may itself be too wide."], "structure": {"cell": {"a": 4.232, "b": 7.354, "c": 7.422}, "sites": [["K", "1a", 0, 0, 0], ["Tl", "1g", 0, 0.5, 0.5], ["Pd", "1f", 0.5, 0.5, 0], ["Br", "4v", 0.5, 0.2631, 0.233]], "relaxed_in": "r²SCAN+rVV10", "before_relaxation": {"source": "a calculated one from the Open Quantum Materials Database", "space_group": "Pmmm", "cell": {"a": 4.422, "b": 7.496, "c": 7.539}, "sites": [["K", "1a", 0, 0, 0], ["Tl", "1g", 0, 0.5, 0.5], ["Pd", "1f", 0.5, 0.5, 0], ["Br", "4v", 0.5, 0.2665, 0.232]]}}, "values": {"formation_energy_eV_per_atom": -1.016, "energy_above_hull_meV_per_atom": 7, "cohesive_energy_eV_per_atom": 2.97, "band_gap_eV": 1.14, "gap_is_direct": false, "least_direct_gap_eV": 1.2, "density_g_per_cm3": 4.81, "volume_Å3_per_atom": 33.0, "magnetic_order": "none", "formation_energy_with_spin_orbit_eV_per_atom": -0.988, "band_gap_with_spin_orbit_eV": 1.07, "least_direct_gap_with_spin_orbit_eV": 1.17, "dimensions_of_bonding": 3, "is_polar": false, "nearest_neighbours_Å": {"Pd–Br": 2.45, "K–Br": 3.35, "Tl–Br": 3.38}, "neighbours": {"K": "8 Br at 3.35 Å [KBr₈ cube]", "Tl": "8 Br at 3.38 Å [TlBr₈ cube]", "Pd": "4 Br at 2.45 Å [PdBr₄ square]", "Br": "1 Pd at 2.45 Å, 2 K at 3.35 Å and 2 Tl at 3.38 Å"}, "lowest_mixture_of_other_formulas": [{"formula": "K2PdBr4", "space_group": "P4/mmm", "share_of_atoms": 0.5, "formation_energy_eV_per_atom": -1.32, "structure_is_from": "the Materials Project"}, {"formula": "Tl3PdBr5", "space_group": "Pbca", "share_of_atoms": 0.429, "formation_energy_eV_per_atom": -0.781, "structure_is_from": "the Materials Project"}, {"formula": "PdBr2", "space_group": "P2_1/c", "share_of_atoms": 0.071, "formation_energy_eV_per_atom": -0.4, "structure_is_by_analogy": true}], "energy_above_that_mixture_meV_per_atom": 7}, "notes_on_the_results": {"notes": ["Through its 8 Br, Tl shares faces with 2 Tl, and edges with 4 Pd. Through its 4 Br, Pd shares edges with 4 Tl. That count leaves out K.", "No moments survive from a start with parallel spins.", "The band gap is indirect, from a point near k = (0.19, 0.5, 0.5) to the zone-boundary point k = (0, 0.5, 0.5). At their nearest, the two edges' k-points lie 0.28 Å⁻¹ apart. The least direct gap lies at a point near k = (0.15, 0.5, 0.5). Here k is in the reciprocal axes of the conventional cell."], "on_the_method": {"known_error": "On compounds with a large volume per atom in our tests, it missed measured formation enthalpies by 0.06 eV per atom and volumes by 1.7% on average. Its competing phases and elements may have used any of our builds. Put on one zero, their energies agreed within 0.13 meV per atom in nine of ten, but about one magnetic run in fifty ended in another state."}}, "run_times": {"relaxation_and_ground_state": ["The learned potential PET-MAD, first guess at the structure, which DFT may not use (7 atoms): 10 s on 4 vCPUs (Intel Xeon).", "Our DFT code, r²SCAN+rVV10 single point, 2 runs (7 atoms): 11 s (24 k-points) and 20 s (54 k-points, spin-polarised) on 4 vCPUs (Intel Xeon).", "Our DFT code, r²SCAN+rVV10 relaxation (7 atoms, 54 k-points, 6 steps): 35 s on 4 vCPUs (Intel Xeon).", "Our DFT code, r²SCAN+rVV10 relaxation (7 atoms, 160 k-points, 2 steps): 7 s on 16 vCPUs (Intel Xeon).", "Our DFT code, r²SCAN+rVV10 single point with band energies, 3 runs (7 atoms, 54 k-points): from 15 s (bands at 7 k-points) to 25 s (bands at 69 k-points) on 4 vCPUs (Intel Xeon), summing to 60 s.", "Our DFT code, r²SCAN+rVV10+SOC single point with band energies (7 atoms, 24 k-points, bands at 15 k-points): 6 s on 16 vCPUs (Intel Xeon).", "Together these used 13 vCPU-minutes."]}}